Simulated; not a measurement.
{"formula": "CoAu2(CN)8·8H2O", "space_group": "P-1", "property": "magnetic ground state among collinear orders", "method": {"name": "r²SCAN+rVV10", "program": "dft", "known_error": "On insulators without a U in our tests, it told rightly whether a magnet has a net moment or is an antiferromagnet in 124 of 135, missed measured ordered moments by 0.4 μB on average, and gave an order to 9 of 22 that really have none. Its competing phases and elements may have used any of our builds. Put on one zero, their energies agreed within 0.13 meV per atom in nine of ten, but about one magnetic run in fifty ended in another state."}, "notes": ["The moments are spins alone, and a site's is that within a sphere whose radius is about 0.4 of its atom's shortest bond.", "The values with spin–orbit coupling rest on a further run, with no atom moved and the spins started along c. All the others leave it out.", "Without a U, the gap in r²SCAN+rVV10 of a compound with moments on an open d shell can be several times too narrow."], "caution": "Some of these results are doubtful; see the notes after them.", "structure": {"cell": {"a": 6.378, "b": 8.295, "c": 10.093, "alpha": 93.16, "beta": 105.59, "gamma": 99.5}, "sites": [["Co", "1a", 0, 0, 0], ["Au", "1f", 0.5, 0, 0.5], ["Au", "1g", 0, 0.5, 0.5], ["C", "2i", 0.0069, 0.4232, 0.6842], ["C", "2i", 0.1003, 0.7294, 0.5917], ["C", "2i", 0.3198, 0.0076, 0.3063], ["C", "2i", 0.4512, 0.2233, 0.5518], ["O", "2i", 0.0159, 0.2532, 0.0335], ["O", "2i", 0.2564, 0.035, 0.9129], ["O", "2i", 0.3991, 0.4489, 0.1637], ["O", "2i", 0.4131, 0.7039, -0.0002], ["N", "2i", 0.0168, 0.3823, 0.7926], ["N", "2i", 0.1575, 0.8618, 0.6465], ["N", "2i", 0.2174, 0.0123, 0.1939], ["N", "2i", 0.4256, 0.3533, 0.5827], ["H", "2i", 0.0173, 0.3016, 0.9462], ["H", "2i", 0.1476, 0.3186, 0.1023], ["H", "2i", 0.2304, -0.003, 0.8158], ["H", "2i", 0.264, 0.7295, 0.9718], ["H", "2i", 0.3841, 0.1275, 0.9414], ["H", "2i", 0.4048, 0.6188, 0.0635], ["H", "2i", 0.4722, 0.4955, 0.2589], ["H", "2i", 0.4993, 0.3913, 0.1281]], "relaxed_in": "r²SCAN+rVV10", "starting_structure": "a measured one from the Crystallography Open Database"}, "values": {"magnetic_order": "ferromagnetic", "kind_of_order_is_decided_in_this_method": false, "net_moment_μB_per_formula_unit": 3.0, "magnetisation_T": 0.069, "site_moments_μB": {"Co": 2.6}, "with_spin_orbit": {"sizes_of_spin_moments_μB": {"Co": 2.6}, "net_spin_moment_μB_per_formula_unit": 3.0}, "without_it_on_the_same_k_points": {"sizes_of_spin_moments_μB": {"Co": 2.6}, "net_spin_moment_μB_per_formula_unit": 3.0}, "list_of_orders": [{"order": "spins opposed in all of the Co–Co pairs at 6.38 Å, all at 8.29 Å and none at 10.09 Å", "energy_meV_per_magnetic_atom": -0.6}, {"order": "spins opposed in all of the Co–Co pairs at 6.38 Å, none at 8.29 Å and none at 10.09 Å", "energy_meV_per_magnetic_atom": -0.5}, {"order": "spins opposed in none of the Co–Co pairs at 6.38 Å, all at 8.29 Å and all at 10.09 Å", "energy_meV_per_magnetic_atom": -0.5}, {"order": "spins opposed in none of the Co–Co pairs at 6.38 Å, none at 8.29 Å and all at 10.09 Å", "energy_meV_per_magnetic_atom": -0.5}, {"order": "parallel spins", "energy_meV_per_magnetic_atom": 0}]}, "ground_state": {"method": "r²SCAN+rVV10", "program": "dft", "energy_above_hull_meV_per_atom": 293}, "notes_on_the_results": {"notes": ["By their coarse meshes of k-points, the list's energies can be several meV off.", "The lowest orders that were compared lie within 1 meV per magnetic atom of each other, so in this method the crystal would order only below about 10 K, if at all, unless other pairs of spins couple more strongly.", "Its volume ends 6% smaller than in the measured structure from which it began. The calculation leaves out thermal and zero-point expansion.", "The magnetic order is undecided, since the lowest states are too close to rank with confidence. One of them has opposed spins and no net moment, and the values are for another.", "No state is clearly lower than this one, of those found from nine collinear starts. The list's distances and energies, per Co, are from rougher runs with fewer k-points, on the structure relaxed from parallel spins. With the full k-points, and relaxed only where that promised a gain, the best other state lies 0.6 meV per Co lower. That is so slight that parallel spins are shown by convention. The list leaves out further states, from −0.1 up.", "Other spin states of Co were relaxed from the one that is given, of a net 3 μB per Co, with any net moment held. They kept its symmetry, so another distortion could lower them. The state of 1 μB lies 445 meV per Co higher. Holding a net 5 μB per Co in place of 3 costs 3.7 eV with no atom moved, so that wasn't relaxed."]}}